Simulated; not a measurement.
{"material": "amorphous SiO₂/largely crystalline HfO₂ with an oxide layer of 50% La and 50% Mg", "family": "dipole layers between amorphous silica and largely crystalline hafnia", "design": {"dopant": "La", "codopant": "Mg", "share": 50}, "added_cations_1e14_per_cm2": {"La": 3.63, "Mg": 3.63}, "method": "Learned potentials made this structure. NEP89 quenched the two films, and PET-MAD relaxed them, and then, with every mass set to 25 u, melted the middle of the stack at 5000 K, held it at 3200 K for 4.5 ps, cooled it to 1400 K in 9 ps and then to 100 K, and relaxed it. r²SCAN at 500 eV (PAW, Γ point, dipole correction) then relaxed it for up to 12 steps, towards 0.12 eV/Å. Atoms tagged 0 stayed where the potentials put them, and those tagged 2 moved as one body. The undoped stacks' and crystalline oxides' values were calculated beforehand in the DFT code, with the same PAW files. A threshold shift is the vacuum step of a blank, which is the same stack with a layer of HfO₂, less this stack's.", "check_against_measurements": "This method missed its check: for six elements, differences between mean shifts were 0.32 V off, where 0.25 was allowed and predicting no change gives 0.44. That supports a large change's direction, and not its size. The other quantities are unchecked.", "limits": "There is no silicon channel, gate metal or fixed charge, and the layer was put at the interface by hand. The potentials have no explicit long-range electrostatics. PET-MAD's energies favour large dipoles more than r²SCAN's do, so it probably exaggerates differences between layers. The slab's free faces can set its gap. The melt's height is fixed by an assumed volume for each oxide, which the added thickness mostly repeats.", "note": "This is one small glass. Its step scatters from glass to glass by 0.6 to 1.2 V, depending on the layer, so only the mean of many is a prediction. A state's shares are as the DFT code divides it among the atoms, and another division would give other shares.", "zero_of_the_shifts": "The blank only adds HfO₂ to HfO₂, which should shift nothing, yet its vacuum step lies 0.26 ± 0.05 V from that of the stack with no layer, for an unknown cause. So the zero of these shifts is unsure by about that much, and those from the blank were mostly more negative than the measured ones.", "threshold_shift_of_all_cells_V": {"mean": -0.512, "standard_error": 0.077, "cells": 128, "mean_from_the_stack_with_no_layer": -0.247}, "r2SCAN": {"vacuum_step_hafnia_less_silica_eV": -0.903, "slab_gap_eV": 4.251, "highest_filled_state_shares": {"Si": 0.02, "O": 0.95, "Hf": 0.01, "Mg": 0.0, "La": 0.02}, "lowest_empty_state_shares": {"Si": 0.0, "O": 0.48, "Hf": 0.47, "Mg": 0.02, "La": 0.02}, "threshold_shift_V": -0.501, "largest_force_left_eV_per_angstrom": 0.272, "dopants": {"La": {"effective_coordination_number": 4.99, "oxygen_bond_angstrom": 2.41, "share_of_its_oxygens_on_Si": 0.37, "share_of_its_oxygens_on_Hf": 0.63}, "Mg": {"effective_coordination_number": 4.49, "oxygen_bond_angstrom": 2.054, "share_of_its_oxygens_on_Si": 0.42, "share_of_its_oxygens_on_Hf": 0.63}}, "Si_O_Si_bridges": 42, "oxygens_on_one_Si": 12, "O_O_bonds": 0}, "structure_from_the_learned_potentials": {"cell_angstrom": [10.5, 10.5, 29.0], "elements": "Si O Si O O Si Si O Si O O O O Si O Si O O O O Si O Si O O Si Si Si O O O O Si O O Si O O O Si O O O Si O Si O O O O O O O Si Si O O O O O O O Si Si Si O Si O O Si O O O Hf O O O Hf Hf O Hf O O O O O O O O O O Hf O O O Hf O O O Hf O O O O O Hf O O O Hf O Hf O Hf Hf O Hf O O O O O Hf Hf O Hf Hf O O O Hf O Hf Hf O O Hf O O O Hf O Hf Hf O O O O Mg O O O O O La La O La Mg Mg La Mg", "tags": "000011000110111111111010000111101010110101001101010011001110000000001100122111212212122122211111112122112221221221221211122211112212211221222111111111111111111111", "positions_angstrom": [[4.75, 7.036, 8.791], [2.42, 5.132, 6.045], [0.911, 1.338, 6.31], [9.968, 1.146, 5.541], [0.221, 9.774, 12.088], [7.369, 5.704, 9.414], [4.015, 5.354, 6.423], [6.361, 6.863, 9.001], [9.177, 10.267, 5.974], [10.161, 8.382, 9.8], [3.721, 2.874, 18.354], [8.077, 5.046, 8.144], [6.474, 1.036, 15.29], [4.441, 0.646, 11.278], [6.541, 4.645, 10.339], [9.812, 9.623, 10.791], [2.491, 4.116, 10.714], [5.919, 0.348, 11.972], [4.592, 0.795, 9.664], [2.159, 8.619, 9.757], [1.415, 4.626, 9.591], [4.184, 5.686, 8.032], [3.173, 8.303, 10.975], [8.884, 2.545, 8.256], [4.571, 6.675, 5.635], [6.017, 2.934, 6.398], [1.333, 4.062, 6.639], [7.459, 0.607, 11.369], [8.171, 9.588, 11.242], [6.094, 6.231, 12.451], [3.66, 1.925, 11.846], [9.097, 10.41, 7.614], [2.508, 3.096, 12.037], [2.568, 8.235, 5.654], [3.133, 4.137, 13.214], [8.727, 3.839, 7.282], [8.38, 1.376, 12.453], [7.116, 1.193, 9.872], [7.56, 3.459, 6.193], [9.512, 5.359, 11.271], [10.188, 4.301, 6.645], [8.386, 4.584, 12.196], [1.618, 2.688, 5.804], [0.97, 7.788, 9.007], [1.366, 6.231, 9.24], [10.202, 6.443, 13.883], [4.386, 8.223, 7.731], [1.122, 2.495, 12.418], [6.209, 0.022, 7.65], [9.845, 0.586, 9.998], [0.701, 8.116, 7.472], [10.209, 9.089, 5.454], [10.433, 4.413, 10.291], [3.494, 4.214, 14.847], [6.171, 10.5, 6.02], [0.667, 1.459, 7.91], [8.557, 6.301, 10.341], [4.164, 5.708, 14.848], [4.324, 7.4, 10.28], [5.818, 1.536, 5.558], [7.659, 10.104, 5.444], [1.819, 3.884, 8.16], [4.148, 8.184, 6.108], [5.887, 1.155, 8.759], [1.2, 8.951, 6.168], [4.926, 4.071, 6.005], [9.696, 1.158, 8.5], [5.078, 9.391, 5.518], [10.37, 6.317, 12.233], [6.733, 4.779, 11.964], [1.77, 10.483, 6.18], [5.759, 2.565, 7.968], [3.6, 0.296, 15.786], [4.13, 2.497, 23.132], [0.13, 9.501, 21.544], [0.888, 2.678, 17.545], [4.587, 0.418, 18.316], [5.87, 9.415, 19.308], [6.796, 7.747, 22.029], [0.89, 0.334, 14.593], [4.133, 5.996, 23.131], [2.987, 0.748, 23.554], [1.361, 0.758, 19.956], [5.429, 7.745, 23.501], [1.334, 9.763, 17.524], [0.132, 5.999, 21.543], [5.381, 9.5, 21.545], [9.766, 0.524, 18.467], [0.177, 4.247, 23.498], [7.906, 2.497, 21.74], [7.909, 5.997, 21.738], [2.398, 4.297, 17.966], [6.356, 5.97, 17.577], [6.434, 2.444, 17.76], [3.742, 5.723, 18.059], [7.58, 4.354, 18.164], [1.268, 4.229, 19.788], [6.165, 7.834, 15.449], [8.237, 4.247, 23.551], [0.065, 6.22, 19.34], [5.378, 2.498, 21.545], [2.989, 7.748, 23.553], [2.225, 4.117, 15.847], [8.709, 7.035, 14.246], [0.127, 2.496, 21.541], [9.382, 2.496, 23.128], [2.986, 4.248, 23.556], [6.565, 7.688, 19.963], [5.428, 4.246, 23.501], [9.385, 9.496, 23.132], [8.779, 2.839, 18.94], [9.381, 5.996, 23.128], [0.18, 0.748, 23.5], [3.291, 9.587, 17.286], [1.545, 4.247, 22.028], [2.659, 9.498, 21.741], [5.02, 1.553, 16.398], [5.381, 5.997, 21.544], [1.437, 7.764, 19.904], [0.6, 5.429, 17.548], [9.709, 8.008, 18.721], [8.239, 0.749, 23.556], [4.132, 9.497, 23.13], [6.795, 0.747, 22.03], [0.791, 7.406, 14.508], [0.405, 9.479, 19.357], [10.404, 3.981, 16.098], [8.754, 5.582, 19.106], [2.656, 2.498, 21.743], [2.659, 5.996, 21.741], [5.269, 2.376, 19.447], [5.429, 0.749, 23.503], [1.545, 0.746, 22.026], [4.75, 6.831, 16.526], [9.657, 2.174, 15.485], [7.907, 9.498, 21.747], [1.547, 7.747, 22.027], [7.235, 9.688, 17.976], [8.238, 7.744, 23.555], [0.179, 7.748, 23.499], [6.794, 4.247, 22.027], [6.6, 0.829, 19.956], [10.417, 0.447, 16.285], [0.134, 2.316, 19.36], [4.618, 3.178, 15.338], [2.89, 7.428, 12.292], [9.108, 9.649, 15.87], [6.061, 3.639, 12.825], [5.387, 6.124, 19.454], [4.612, 8.263, 18.173], [10.357, 4.914, 14.396], [3.611, 9.767, 11.6], [6.191, 4.184, 19.792], [3.279, 8.121, 15.948], [8.184, 7.835, 16.921], [2.122, 9.057, 13.998], [8.457, 4.388, 16.364], [7.545, 2.749, 14.34], [4.11, 5.957, 12.815], [10.474, 1.069, 12.941], [7.057, 8.191, 13.442], [7.877, 1.048, 18.394]]}, "structure_after_r2SCAN": {"cell_angstrom": [10.5, 10.5, 29.0], "elements": "Si O Si O O Si Si O Si O O O O Si O Si O O O O Si O Si O O Si Si Si O O O O Si O O Si O O O Si O O O Si O Si O O O O O O O Si Si O O O O O O O Si Si Si O Si O O Si O O O Hf O O O Hf Hf O Hf O O O O O O O O O O Hf O O O Hf O O O Hf O O O O O Hf O O O Hf O Hf O Hf Hf O Hf O O O O O Hf Hf O Hf Hf O O O Hf O Hf Hf O O Hf O O O Hf O Hf Hf O O O O Mg O O O O O La La O La Mg Mg La Mg", "tags": "000011000110111111111010000111101010110101001101010011001110000000001100122111212212122122211111112122112221221221221211122211112212211221222111111111111111111111", "positions_angstrom": [[4.75, 7.036, 8.791], [2.42, 5.132, 6.045], [0.911, 1.338, 6.31], [9.968, 1.146, 5.541], [0.086, 9.742, 12.095], [7.357, 5.703, 9.409], [4.015, 5.354, 6.423], [6.361, 6.863, 9.001], [9.177, 10.267, 5.974], [10.147, 8.378, 9.775], [3.056, 2.664, 18.604], [8.077, 5.046, 8.144], [6.239, 0.609, 14.938], [4.371, 0.569, 11.224], [6.49, 4.698, 10.347], [9.741, 9.603, 10.755], [2.417, 4.021, 10.676], [5.859, 0.344, 11.917], [4.575, 0.744, 9.622], [2.154, 8.578, 9.791], [1.361, 4.609, 9.587], [4.184, 5.686, 8.032], [3.174, 8.197, 10.994], [8.884, 2.545, 8.256], [4.571, 6.675, 5.635], [6.017, 2.934, 6.398], [1.333, 4.062, 6.639], [7.391, 0.564, 11.305], [8.099, 9.568, 11.158], [6.076, 6.43, 12.427], [3.563, 1.824, 11.792], [9.097, 10.41, 7.614], [2.376, 2.965, 11.958], [2.568, 8.235, 5.654], [2.933, 3.966, 13.164], [8.727, 3.839, 7.282], [8.252, 1.351, 12.412], [7.108, 1.216, 9.844], [7.56, 3.459, 6.193], [9.436, 5.337, 11.29], [10.188, 4.301, 6.645], [8.27, 4.569, 12.188], [1.618, 2.688, 5.804], [0.97, 7.788, 9.007], [1.327, 6.216, 9.233], [9.917, 6.358, 13.945], [4.386, 8.223, 7.731], [0.996, 2.331, 12.308], [6.209, 0.022, 7.65], [9.825, 0.575, 9.991], [0.701, 8.116, 7.472], [10.209, 9.089, 5.454], [10.385, 4.413, 10.312], [3.286, 3.903, 14.769], [6.171, 10.5, 6.02], [0.667, 1.459, 7.91], [8.546, 6.296, 10.326], [4.005, 5.368, 14.851], [4.31, 7.331, 10.274], [5.818, 1.536, 5.558], [7.659, 10.104, 5.444], [1.819, 3.884, 8.16], [4.148, 8.184, 6.108], [5.887, 1.155, 8.759], [1.2, 8.951, 6.168], [4.926, 4.071, 6.005], [9.696, 1.158, 8.5], [5.078, 9.391, 5.518], [10.22, 6.302, 12.306], [6.655, 4.975, 11.965], [1.77, 10.483, 6.18], [5.759, 2.565, 7.968], [3.311, -0.099, 15.479], [3.581, 2.241, 22.938], [-0.419, 9.245, 21.35], [0.422, 2.469, 17.374], [4.119, 0.212, 18.03], [5.36, 9.166, 19.126], [6.247, 7.491, 21.835], [0.601, 0.164, 14.605], [3.584, 5.74, 22.937], [2.438, 0.492, 23.36], [0.83, 0.509, 19.768], [4.88, 7.49, 23.307], [0.845, 9.511, 17.328], [-0.417, 5.743, 21.349], [4.832, 9.244, 21.351], [9.278, 0.265, 18.223], [-0.372, 3.991, 23.304], [7.357, 2.241, 21.546], [7.36, 5.742, 21.544], [1.964, 4.08, 17.83], [5.929, 5.71, 17.424], [5.943, 2.168, 17.517], [3.342, 5.462, 17.938], [7.1, 4.056, 17.963], [0.688, 4.01, 19.624], [5.76, 7.7, 15.448], [7.688, 3.992, 23.357], [-0.401, 5.948, 19.171], [4.829, 2.242, 21.351], [2.439, 7.492, 23.359], [2.027, 3.784, 15.775], [8.396, 6.824, 14.315], [-0.422, 2.24, 21.347], [8.833, 2.24, 22.934], [2.437, 3.992, 23.362], [6.058, 7.435, 19.75], [4.879, 3.99, 23.307], [8.836, 9.24, 22.938], [8.288, 2.563, 18.769], [8.832, 5.74, 22.935], [-0.369, 0.492, 23.306], [2.802, 9.337, 17.067], [0.996, 3.992, 21.834], [2.109, 9.242, 21.547], [4.79, 1.065, 16.081], [4.832, 5.741, 21.35], [0.948, 7.511, 19.704], [0.182, 5.201, 17.372], [9.2, 7.77, 18.621], [7.69, 0.493, 23.362], [3.583, 9.242, 22.936], [6.246, 0.492, 21.836], [0.432, 7.389, 14.58], [-0.07, 9.226, 19.16], [9.974, 3.716, 15.954], [8.288, 5.348, 18.796], [2.106, 2.242, 21.549], [2.11, 5.74, 21.547], [4.764, 2.118, 19.245], [4.879, 0.493, 23.309], [0.996, 0.491, 21.832], [4.333, 6.632, 16.411], [9.269, 1.928, 15.2], [7.358, 9.242, 21.554], [0.998, 7.491, 21.833], [6.728, 9.44, 17.787], [7.689, 7.489, 23.361], [-0.37, 7.493, 23.306], [6.245, 3.991, 21.833], [6.081, 0.564, 19.771], [9.868, 0.143, 16.087], [-0.336, 2.087, 19.172], [4.381, 2.759, 15.128], [2.878, 7.29, 12.286], [8.544, 9.378, 15.516], [5.788, 3.922, 12.802], [4.908, 5.831, 19.296], [4.052, 8.055, 18.051], [10.166, 4.814, 14.392], [3.607, 9.669, 11.592], [5.736, 3.91, 19.589], [2.839, 7.836, 15.792], [7.715, 7.435, 16.9], [1.806, 8.91, 13.824], [8.014, 4.078, 16.156], [7.128, 2.614, 14.157], [4.163, 5.784, 12.857], [10.27, 1.06, 12.998], [7.008, 8.501, 13.714], [7.394, 0.775, 18.264]]}, "run_times": ["melt and quench of 2 cells with the learned potential PET-MAD, 64 runs (162 atoms): 2,331 to 4,431 s each on 4 vCPUs (AMD EPYC, Intel Xeon).", "r²SCAN relaxation, 128 runs (162 atoms): 132 to 919 s each on 16 vCPUs (AMD EPYC, Intel Xeon).", "HSE06 single point, 4 runs (162 atoms): 407 to 680 s each on 16 vCPUs (AMD EPYC, Intel Xeon)."]}